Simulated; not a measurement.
{"film": "amorphous Ga–Zn oxide (Ga:Zn = 5:1)", "defect": "an oxygen vacancy", "method": "Plane-wave PAW DFT in VASP 6.6.1, with the potentials In_d, Ga_d_GW, Zn, O and H, at 450 eV, in a periodic amorphous cell of about 72 metal atoms, made self-consistent at the one k-point (¼, ¼, ¼). Each run begins with a rough one in PBEsol, which in a charged cell gives a BRMIX warning, as it starts from neutral atoms. Every run is a single point at a structure that r²SCAN relaxed in our DFT code, in a cell that a learned potential had quenched. A defect's structure is a minimum from a search about one site. It needn't be the lowest there, nor its charge the stable one. The cell has one defect for about 100 O, and a uniform background cancels any charge. Its O are matched to the perfect film's by the least movement, which also names any vacant site, and a distance from the defect is from the nearest of that site and its H. r²SCAN and LAK are meta-GGAs, and HSE06 is a screened hybrid. A quadrupole coupling, as NMR sees it, is C_Q = eQV_zz/h, where V_zz is the largest principal value in size of the electric field gradient at the nucleus, with the atoms at rest and no spin. η is that tensor's asymmetry, from 0 to 1, and near 1 the sign of C_Q means little. Q is 2.85783 for ²H, −25.58 for ¹⁷O, 772 for ¹¹⁵In, 107 for ⁷¹Ga and 122 for ⁶⁷Zn, in mb (Pyykkö, Mol. Phys. 116, 1328, 2018), the last good to 8%. The cores are frozen, so their polarisation is left out. The atoms described are any H, any hydroxyl's O, the nearest metal to any H on metal and, where electrons are trapped, the nearby metal or pair of metals whose spheres gain most s electrons in r²SCAN. Beside an H, those must also match the metals that hold the electrons in our DFT code. If that leaves no O or no metal, the most changed one is added, which is that within 4 Å whose 1s level the defect moves most, up or down. In, Ga and Zn count as bonded to O within 2.65, 2.35 and 2.5 Å, and to H within 2.45, 2.2 and 2.25, and H to O within 1.3.", "film's_making": "The film is modelled by 8 cubic, periodic and stoichiometric cells of 174 atoms, with no surface and no hydrogen of their own. A learned potential cooled each from a melt, at 10 K/ps from 1,900 to 700 K, at no pressure. r²SCAN relaxed the cells to zero pressure, though a cube keeps a shear stress of about 1 GPa, and aged them: it put a vacancy (neutral, and +2) or a proton at each O, or a hydride beside each metal atom, relaxed, undid that and relaxed again, and kept any form that was over 0.04 eV lower with no O–O or metal–metal bond. A wider search can still find lower ones. A sputtered or ALD film isn't made so, and its structure may differ.", "known_errors": "Against PySCF's r²SCAN with all electrons in 11 small molecules, the gradients at In, Ga and Zn were on average 10 to 12% too small with the usual potentials, and 2 to 4% with semicore ones, which free the next s and p shells. With either they were about 4% too small at O, and 3% too large at H. In four cells of amorphous InGaZnO₄, semicore potentials raised In's by 10%, Ga's by 9% and Zn's by 4%. No value here is corrected for that. In five defects' cells with the usual potentials, a cutoff of 600 eV or four k-points moved an element's in r²SCAN by under 1% on average. No larger cell was tried, and no second code has repeated a film.", "lab_check": "Against seven measured couplings of Zn, Ga and O in crystalline oxides and hydroxides, r²SCAN's median miss was 20%, which misses our bar of 15%, LAK's 20% and HSE06's 18%. r²SCAN's were 20 to 26% too small at three Ga, 43% at the one Zn, and up to 17% too large at three O. With semicore potentials, which we tried afterwards, its median miss was 18%. We found none at In or H, or in a film.", "series": "Quadrupole couplings: oxygen vacancies in amorphous Ga–Zn oxide (Ga:Zn = 5:1)", "cell": {"name": "cell 3, site 92", "atoms_with_no_defect": "Ga60 Zn12 O102", "side_Å": 12.83, "film's_density_g/cm³": 5.2}, "charge": "+2", "metals_about_the_vacant_site_in_the_perfect_film": "Ga3", "atoms_within_4_Å_of_the_defect_or_described_below,_by_their_numbers_in_this_cell,_xyz_in_Å": "the vacant site: 0.00 0.00 0.00; O 112: 1.91 -0.04 0.22; Ga 33: 0.92 1.01 1.43; Ga 34: -1.97 -0.04 0.60; O 129: -0.89 1.14 1.48; O 153: 0.90 2.33 -0.35; O 111: -2.06 -1.68 -0.38; Ga 52: 1.99 -1.79 -0.33; Ga 2: 2.36 1.39 -0.90; O 88: 0.72 -2.74 0.58; O 91: 0.75 -0.21 2.93; O 128: -3.03 0.98 -0.50; O 82: -2.28 -0.79 2.29; Ga 49: -1.01 -3.17 0.13; O 125: 2.11 0.89 -2.62; Ga 40: -1.03 0.00 3.43; Ga 37: 0.15 3.12 -1.84; O 159: 2.08 2.19 2.27; O 147: 2.52 -1.90 -2.10; O 168: -1.16 2.28 -2.87", "about_this_form": ["The film doesn't go back once this defect is undone, so its changes include a lasting rearrangement."], "nuclei": [{"nucleus": "¹⁷O of atom 112", "is": "the most changed O within 4 Å", "neighbours_(and_how_many_O_each_metal_has)": "Ga at 1.84 Å (4 O), Ga at 1.87 Å (4 O), Ga at 1.88 Å (5 O)", "from_the_defect_Å": 1.93, "in_the_perfect_film": "Ga at 1.86 Å (4 O), Ga at 1.92 Å (5 O), Zn at 2.09 Å (5 O), Ga at 2.20 Å (6 O)", "moved_from_there_Å": 0.62, "in_the_perfect_film_in_r²SCAN": {"C_Q_MHz": 3.36, "η": 0.15}, "C_Q_MHz": {"r²SCAN": 5.28, "LAK": 4.85, "HSE06": 5.52}, "η": {"r²SCAN": 0.51, "LAK": 0.52, "HSE06": 0.52}}, {"nucleus": "⁷¹Ga of atom 34", "is": "the most changed metal within 4 Å", "neighbours": "O at 1.82, 1.83, 1.87 and 1.92 Å; nearest metal Ga at 2.98 Å", "from_the_defect_Å": 2.06, "in_the_perfect_film": "O at 1.78, 1.86, 1.90 and 1.90 Å; nearest metal Ga at 3.07 Å", "moved_from_there_Å": 0.54, "in_the_perfect_film_in_r²SCAN": {"C_Q_MHz": -22.5, "η": 0.69}, "C_Q_MHz": {"r²SCAN": 35.2, "LAK": 35.1, "HSE06": 36.4}, "η": {"r²SCAN": 0.24, "LAK": 0.25, "HSE06": 0.25}}], "other_atoms_within_4_Å": {"columns": "the atom (and its neighbours), its distance from the defect in Å, C_Q in MHz in the perfect film in r²SCAN, the same here in r²SCAN, LAK and HSE06, and η here in r²SCAN", "rows": ["Ga 33 (5 O, was 6 O) 1.98 -8.1 -17.4 -17.7 -18.1 0.71", "O 129 (Ga3Zn, was Ga2Zn) 2.07 6.12 5.01 4.81 5.07 0.57", "O 153 (Ga3) 2.52 4.99 5.32 4.94 5.51 0.55", "O 111 (Ga3) 2.69 5.30 5.91 5.61 6.01 0.07", "Ga 52 (4 O, was 5 O) 2.70 15.8 -16.7 -16.8 -17.5 0.94", "Ga 2 (4 O) 2.89 14.6 14.4 14.5 14.9 0.41", "O 88 (Ga2Zn) 2.89 6.05 6.07 5.67 6.25 0.59", "O 91 (Ga3) 3.03 6.83 5.14 4.71 5.37 0.42", "O 128 (Ga3) 3.22 5.95 5.71 5.37 5.90 0.34", "O 82 (Ga3) 3.33 6.24 4.48 4.07 4.73 0.17", "Ga 49 (4 O) 3.33 18.8 16.8 16.7 17.4 0.55", "O 125 (Ga3) 3.48 4.01 3.82 3.46 4.02 0.62", "Ga 40 (5 O, was 4 O) 3.58 -20.5 -13.0 -13.0 -13.4 0.52", "Ga 37 (4 O) 3.62 19.5 20.5 20.5 21.3 0.64", "O 159 (Ga2Zn) 3.78 5.62 5.63 5.22 5.84 0.21", "O 147 (Ga3) 3.79 -4.73 -4.82 -4.64 -4.87 0.74", "O 168 (Ga3) 3.84 5.49 5.19 4.81 5.40 0.17"]}, "run_times": ["r²SCAN ground state, with core levels and field gradients, in VASP, 2 runs (173 to 174 atoms): 489 to 633 s each on 16 vCPUs (Intel Xeon).", "LAK ground state, with core levels and field gradients, in VASP (173 atoms): 730 s on 16 vCPUs (Intel Xeon).", "HSE06 ground state, with core levels and field gradients, in VASP (173 atoms): 3,299 s on 16 vCPUs (AMD EPYC)."]}